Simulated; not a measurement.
{"formula": "SrAc2Se4", "space_group": "I-42d", "property": "electric field gradients and quadrupole couplings", "method": {"name": "r²SCAN+rVV10", "program": "dft", "known_error": "In our tests on 74 crystals, 83 quadrupole couplings of various elements lay typically 10% from the measured ones, and within 25% four times in five, though small ones can be far off."}, "notes": ["The gradients are for atoms at rest. Vzz is the tensor's principal value of largest size. A coupling is the size of eQVzz/h, for the isotope's tabulated quadrupole moment Q (Stone, IAEA, INDC(NDS)-0833, 2021).", "We haven't compared a gradient at Ac with measurement, so the known error doesn't cover it.", "The values leave out spin–orbit coupling.", "The remaining notes are on the crystal's structure and ground state.", "The gap in r²SCAN+rVV10 is typically 20 to 30% too narrow, by our tests.", "With spin–orbit coupling a gap in r²SCAN+rVV10 is usually too narrow, so it needn't be nearer the real one than the gap without."], "values": {"sites": {"Sr": {"Vzz_1e21_V_per_m2": 2.54, "asymmetry": 0.0, "Vzz_axis": "along c", "isotope": "87Sr", "quadrupole_coupling_size_MHz": 18.7, "highest_NQR_line_MHz": 3.12}, "Ac": {"Vzz_1e21_V_per_m2": 11.2, "asymmetry": 0.31}, "Se": {"Vzz_1e21_V_per_m2": -3.45, "asymmetry": 0.69}}}, "structure": {"cell": {"a": 9.33, "c": 9.34}, "sites": [["Sr", "4a", 0, 0, 0], ["Ac", "8d", 0.3705, 0.25, 0.125], ["Se", "16e", 0.0748, 0.1761, 0.3021]], "relaxed_in": "r²SCAN+rVV10", "starting_structure": "a calculated one from the Alexandria database"}, "ground_state": {"method": "r²SCAN+rVV10", "program": "dft", "energy_above_hull_meV_per_atom": 0, "magnetic_order": "none"}, "run_times": {"this_property": ["r²SCAN+rVV10 single point with electric field gradients (14 atoms, 5×5×5 k-mesh): 81 s on 4 vCPUs (Intel Xeon)."]}}